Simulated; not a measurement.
{"formula": "Rb2AgCl7", "space_group": "C2/m", "property": "band gap", "method": {"name": "HSE06, without phonons or spin–orbit coupling, but for the values that name the coupling", "program": "our DFT code", "known_error": "In our one test on a compound with trivalent Cu, Ag or Au, the mixed-valent AgO, HSE06's gap was a few tenths of an eV narrower than the measured one, though it often overstates other metals' gaps between d levels."}, "notes": ["HSE06's band edges were sought on its k-mesh, at points where the ground state's bands lie at or near their edges, and where its own levels pointed to a narrower gap. So a place that symmetry doesn't fix is usually taken from those bands, and is only rough.", "Coordinates of k are in the reciprocal axes of the conventional cell.", "The remaining notes are on the crystal's structure and ground state.", "DFT overbinds the Cl₃⁻ ion. In our test of the free ion, Cl⁻ and Cl₂ bind by 1.07 eV in CCSD(T), but by 1.50 in r²SCAN and 1.29 in HSE06. So a crystal that holds it can seem more stable than it is, by about that difference for each ion. In our tests on three salts of Br₃⁻ and I₃⁻, which are measured from the solid halogens, r²SCAN and HSE06 differed by under 0.1 eV, against 0.6 to 0.7 for those of F₃⁻."], "structure": {"cell": {"a": 11.586, "b": 6.823, "c": 8.531, "beta": 121}, "sites": [["Rb", "4i", 0.2648, 0, 0.7506], ["Ag", "2a", 0, 0, 0], ["Cl", "2d", 0, 0.5, 0.5], ["Cl", "4i", 0.2699, 0, 0.3626], ["Cl", "8j", 0.0527, 0.2398, 0.8542]], "relaxed_in": "r²SCAN+rVV10", "starting_structure": "a calculated one from the Alexandria database"}, "values": {"band_gap_eV": 1.59, "gap_type": "indirect", "valence_top_at": "zone-boundary point k = (0, 0, 0.5)", "conduction_bottom_at": "zone-boundary point k = (0.5, 0.5, −0.5)", "least_direct_gap_eV": 1.74, "least_direct_gap_at": "near k = (0, 0.44, 0.5)", "band_gap_with_spin_orbit_eV": 1.58}, "ground_state": {"method": "r²SCAN+rVV10", "program": "our DFT code", "energy_above_hull_meV_per_atom": 28, "band_gap_eV": 0.77, "magnetic_order": "none"}, "repeats": [{"of": "relaxation and ground state", "report": ["VASP relaxed Rb₂AgCl₇ again in r²SCAN+rVV10, from our DFT code's structure but with its own starting spins, with VASP's own PAW files and energies of the elements. Our DFT code's values are in brackets.", "It has space group C2/m, with a = 11.591 Å (11.586 Å), b = 6.826 Å (6.823 Å), c = 8.533 Å (8.531 Å), β = 120.97° (121.00°), and no atom shifted by more than 0.004 Å within the cell.", "Formation energy: −1.190 eV per atom (−1.195).", "Volume: 28.95 Å³ per atom (28.91).", "Gap in HSE06: 1.62 eV (1.59).", "Gap in r²SCAN+rVV10: 0.78 eV (0.77).", "For the gap, VASP ran HSE06 on a coarse k-mesh. Its gap is corrected by the change in our DFT code's from that mesh to the ground state's, which is under 0.01 eV."], "run_times": {"this_calculation": ["The learned potential PET-OMat, finite-difference Hessian to precondition DFT's relaxation (10 atoms): 10 s on 4 vCPUs (Intel Xeon).", "Our DFT code, HSE06 single point with band energies (10 atoms, 15 k-points, bands at 3 k-points): 9 s on 16 vCPUs (AMD EPYC)."]}}, {"of": "a study of the band edges with spin–orbit coupling", "report": ["VASP calculated the crystal again in r²SCAN with spin–orbit coupling, self-consistently and with no atom moved. VASP's levels were taken at the k-points of our DFT code's edges. The bands without the coupling are our DFT code's.", "Band gap with the coupling: 0.78 eV, indirect, from the zone-boundary point k = (0, 0, 0.5) to a point near k = (0.02, 0.51, −0.5). Here k is in the reciprocal axes of the conventional cell.", "Without the coupling, neither edge is a threefold level that lies clear of the other bands, so no split-off energy is given.", "The crystal has an inversion, which with time reversal keeps every level twofold, so no band's spins are split."]}], "notes_on_the_results": {"notes": ["The gap with spin–orbit coupling is HSE06's, less the 0.01 eV that the coupling takes from the gap in r²SCAN on this structure.", "In hindsight, the test on AgO probably shows no error of HSE06's."]}, "run_times": {"this_property": ["Our DFT code, HSE06 single point with band energies (10 atoms, 60 k-points, bands at 5 k-points): 19 s on 16 vCPUs (AMD EPYC).", "Our DFT code, r²SCAN single point, 2 runs (10 atoms): 7 s (36 k-points) and 16 s (144 k-points) on 4 vCPUs (AMD EPYC).", "Our DFT code, r²SCAN single point with band energies (10 atoms, 72 k-points, bands at 134 k-points): 13 s on 16 vCPUs (AMD EPYC).", "Our DFT code, r²SCAN single point with band energies (10 atoms, 72 k-points, bands at 36 k-points): 15 s on 4 vCPUs (AMD EPYC).", "Our DFT code, r²SCAN+SOC single point with band energies (10 atoms, 60 k-points, with a search for the band edges over many further k-points): 15 s on 16 vCPUs (AMD EPYC).", "Together these used 15 vCPU-minutes.", "Of these, the runs added for a study of the band edges with spin–orbit coupling (methods run: r²SCAN, r²SCAN+SOC) used 10 vCPU-minutes.", "A calculation may also rest on runs that weren't added for it."]}}